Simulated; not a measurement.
{"material": "amorphous B₀.₉Ga₀.₁O₁.₅ on GaN", "family": "amorphous insulators on GaN and silicon carbide", "design": {"channel": "GaN", "host": "B", "guest": "Ga", "share": 0.1, "nitrogen": 0}, "what": "one periodic stack of amorphous B₀.₉Ga₀.₁O₁.₅ and GaN(0001), with two interfaces", "formula": "Ga125B49H18N120O90", "method": "Quenched from the melt with the learned potential PET-MAD, and partly relaxed in r²SCAN with the channel's inner planes held. The barriers use this stack's line-up, HSE06 edges for the channel, and dielectric-dependent PBE0 edges for the vibrating glass. The channel is two mirrored halves, whose backs are capped with hydrogen and face each other across a gap.", "check_against_measurements": {"summary": "Barriers for holes were compared with 18 photoemission values from three groups, mostly of simple oxides on GaN. A change of insulator within one group's values was 0.63 eV off, against 1.03 eV for predicting no change, but among the metal oxides alone it was hardly better than predicting no change. Barriers for electrons failed the same check (1.6 eV off, no better than no change), and oxynitrides, the interface's own dipole and the other properties are unchecked.", "properties": {"barrier for holes": {"bar": "missed, with an error in a change of 0.63 eV, where 0.5 was allowed and predicting no change gives 1.03", "least_change_taken_as_resolved": "0.65 eV"}}, "failed": {"barrier for electrons": "an error in a change of 1.63 eV, against a bar of 0.50 and 1.60 for predicting no change"}}, "known_limit": "Against 12 measured cases on GaN and SiC, ten of this method's conduction edges were within about 0.8 eV, as often high as low. MgO's was about 3 eV too low, and that of an oxide of Al and Ti 1.5 eV too high. So a change in the barrier for electrons between insulators was no better than predicting none.", "caveats": ["By our own rule, a cell is partly crystallised if its cations' strongest Bragg peak is over half a perfect crystal's. Glassy ones have 0.15 to 0.4 of it, and some lie between.", "The hybrid's gaps of these glasses can miss those of real films by about 2 eV either way. Silica's is 9.9 eV against a measured 8.9 (Afanas'ev and Stesmans, 2000), and MgO's barriers on GaN are 2.3 eV for holes and 0.1 for electrons, against a measured 1.2 and 2.8 (Supardan and colleagues, 2019)."], "quench_ps": 14.1, "partly_crystallised": false, "strongest_bragg_peak_of_the_cations": 0.148, "barriers_ev": {"electrons": 3.435, "holes": 2.866}, "r2scan_gap_at_one_k_point_ev": 2.027, "largest_force_left_ev_angstrom": 0.217, "structure_from_learned_potential": {"lattice_angstrom": [[9.567, 5.524, 0.0], [-9.567, 5.524, 0.0], [0.0, 0.0, 48.178]], "sites_fractional": [["Ga", 0.9939, 0.4974, 0.582], ["Ga", 0.1722, 0.8337, 0.5829], ["Ga", 0.0024, 0.0016, 0.5824], ["Ga", 0.1665, 0.3333, 0.5819], ["Ga", 0.3293, 0.6609, 0.5811], ["Ga", 0.3262, 0.165, 0.5815], ["Ga", 0.4982, 0.4966, 0.5795], ["Ga", 0.6687, 0.8363, 0.5836], ["Ga", 0.4969, 0.0014, 0.5817], ["Ga", 0.6552, 0.3209, 0.5829], ["Ga", 0.829, 0.6595, 0.5831], ["Ga", 0.8278, 0.1568, 0.5836], ["N", 0.1629, 0.6627, 0.5689], ["N", 0.3318, 0.0004, 0.568], ["N", 0.1634, 0.1685, 0.5675], ["N", 0.3329, 0.4981, 0.5672], ["N", 0.4975, 0.8326, 0.5704], ["N", 0.4953, 0.3282, 0.5682], ["N", 0.6684, 0.6687, 0.5698], ["N", 0.8352, 0.9967, 0.5685], ["N", 0.6652, 0.1619, 0.5685], ["N", 0.8224, 0.492, 0.5696], ["N", 0.9989, 0.827, 0.5712], ["N", 0.995, 0.3294, 0.5707], ["Ga", 0.1662, 0.6663, 0.5285], ["Ga", 0.3333, 0.0003, 0.5282], ["Ga", 0.1664, 0.1672, 0.528], ["Ga", 0.3329, 0.4994, 0.5276], ["Ga", 0.5002, 0.8336, 0.5291], ["Ga", 0.4994, 0.3319, 0.5282], ["Ga", 0.6678, 0.668, 0.5288], ["Ga", 0.834, 1.0, 0.5287], ["Ga", 0.6669, 0.1661, 0.5285], ["Ga", 0.8313, 0.4987, 0.5288], ["Ga", 0.0001, 0.8327, 0.5294], ["Ga", 0.9991, 0.3321, 0.5293], ["N", 0.0, 0.5, 0.5152], ["N", 0.1667, 0.8333, 0.5152], ["N", 0.0, 0.0, 0.5152], ["N", 0.1667, 0.3333, 0.5152], ["N", 0.3333, 0.6667, 0.5152], ["N", 0.3333, 0.1667, 0.5152], ["N", 0.5, 0.5, 0.5152], ["N", 0.6667, 0.8333, 0.5152], ["N", 0.5, 0.0, 0.5152], ["N", 0.6667, 0.3333, 0.5152], ["N", 0.8333, 0.6667, 0.5152], ["N", 0.8333, 0.1667, 0.5152], ["Ga", 0.0, 0.5, 0.4746], ["Ga", 0.1667, 0.8333, 0.4746], ["Ga", 0.0, 0.0, 0.4746], ["Ga", 0.1667, 0.3333, 0.4746], ["Ga", 0.3333, 0.6667, 0.4746], ["Ga", 0.3333, 0.1667, 0.4746], ["Ga", 0.5, 0.5, 0.4746], ["Ga", 0.6667, 0.8333, 0.4746], ["Ga", 0.5, 0.0, 0.4746], ["Ga", 0.6667, 0.3333, 0.4746], ["Ga", 0.8333, 0.6667, 0.4746], ["Ga", 0.8333, 0.1667, 0.4746], ["N", 0.1667, 0.6667, 0.4613], ["N", 0.3333, 1.0, 0.4613], ["N", 0.1667, 0.1667, 0.4613], ["N", 0.3333, 0.5, 0.4613], ["N", 0.5, 0.8333, 0.4613], ["N", 0.5, 0.3333, 0.4613], ["N", 0.6667, 0.6667, 0.4613], ["N", 0.8333, 1.0, 0.4613], ["N", 0.6667, 0.1667, 0.4613], ["N", 0.8333, 0.5, 0.4613], ["N", 0.0, 0.8333, 0.4613], ["N", 1.0, 0.3333, 0.4613], ["Ga", 0.1667, 0.6667, 0.4207], ["Ga", 0.3333, 1.0, 0.4207], ["Ga", 0.1667, 0.1667, 0.4207], ["Ga", 0.3333, 0.5, 0.4207], ["Ga", 0.5, 0.8333, 0.4207], ["Ga", 0.5, 0.3333, 0.4207], ["Ga", 0.6667, 0.6667, 0.4207], ["Ga", 0.8333, 1.0, 0.4207], ["Ga", 0.6667, 0.1667, 0.4207], ["Ga", 0.8333, 0.5, 0.4207], ["Ga", 0.0, 0.8333, 0.4207], ["Ga", 1.0, 0.3333, 0.4207], ["N", 0.0, 0.5, 0.4074], ["N", 0.1667, 0.8333, 0.4074], ["N", 0.0, 0.0, 0.4074], ["N", 0.1667, 0.3333, 0.4074], ["N", 0.3333, 0.6667, 0.4074], ["N", 0.3333, 0.1667, 0.4074], ["N", 0.5, 0.5, 0.4074], ["N", 0.6667, 0.8333, 0.4074], ["N", 0.5, 0.0, 0.4074], ["N", 0.6667, 0.3333, 0.4074], ["N", 0.8333, 0.6667, 0.4074], ["N", 0.8333, 0.1667, 0.4074], ["Ga", 0.0, 0.5, 0.3667], ["Ga", 0.1667, 0.8333, 0.3667], ["Ga", 0.0, 0.0, 0.3667], ["Ga", 0.1667, 0.3333, 0.3667], ["Ga", 0.3333, 0.6667, 0.3667], ["Ga", 0.3333, 0.1667, 0.3667], ["Ga", 0.5, 0.5, 0.3667], ["Ga", 0.6667, 0.8333, 0.3667], ["Ga", 0.5, 0.0, 0.3667], ["Ga", 0.6667, 0.3333, 0.3667], ["Ga", 0.8333, 0.6667, 0.3667], ["Ga", 0.8333, 0.1667, 0.3667], ["N", 0.1667, 0.6667, 0.3535], ["N", 0.3333, 1.0, 0.3535], ["N", 0.1667, 0.1667, 0.3535], ["N", 0.3333, 0.5, 0.3535], ["N", 0.5, 0.8333, 0.3535], ["N", 0.5, 0.3333, 0.3535], ["N", 0.6667, 0.6667, 0.3535], ["N", 0.8333, 1.0, 0.3535], ["N", 0.6667, 0.1667, 0.3535], ["N", 0.8333, 0.5, 0.3535], ["N", 0.0, 0.8333, 0.3535], ["N", 1.0, 0.3333, 0.3535], ["H", 0.3333, 1.0, 0.3323], ["H", 0.1667, 0.1667, 0.3323], ["H", 0.3333, 0.5, 0.3323], ["H", 0.5, 0.8333, 0.3323], ["H", 0.6667, 0.6667, 0.3323], ["H", 0.6667, 0.1667, 0.3323], ["H", 0.8333, 0.5, 0.3323], ["H", 0.0, 0.8333, 0.3323], ["H", 1.0, 0.3333, 0.3323], ["Ga", 0.0015, 0.5001, 0.0015], ["Ga", 0.1668, 0.8328, 0.0002], ["Ga", 0.9908, 0.9909, 0.9976], ["Ga", 0.1643, 0.3322, 0.0027], ["Ga", 0.3331, 0.6686, 0.9991], ["Ga", 0.3367, 0.1681, 0.9994], ["Ga", 0.4998, 0.5017, 0.0063], ["Ga", 0.6657, 0.8407, 1.0], ["Ga", 0.5027, 0.006, 0.9996], ["Ga", 0.6821, 0.3566, 0.0005], ["Ga", 0.8312, 0.6634, 0.9997], ["Ga", 0.8426, 0.1747, 0.9993], ["N", 0.1689, 0.6673, 0.0133], ["N", 0.3351, 0.0013, 0.0133], ["N", 0.1633, 0.1602, 0.0117], ["N", 0.3341, 0.5016, 0.0138], ["N", 0.4983, 0.8352, 0.0135], ["N", 0.5059, 0.3385, 0.0134], ["N", 0.6669, 0.672, 0.0118], ["N", 0.8314, 0.0026, 0.0131], ["N", 0.6732, 0.179, 0.0108], ["N", 0.842, 0.508, 0.017], ["N", 0.998, 0.8304, 0.0131], ["N", 0.0012, 0.3364, 0.0155], ["Ga", 0.1666, 0.6667, 0.0537], ["Ga", 0.3336, 0.9995, 0.0536], ["Ga", 0.1655, 0.1642, 0.0532], ["Ga", 0.3322, 0.5008, 0.0548], ["Ga", 0.4994, 0.8335, 0.0537], ["Ga", 0.5009, 0.3322, 0.0546], ["Ga", 0.669, 0.6693, 0.0542], ["Ga", 0.8338, 0.0009, 0.0536], ["Ga", 0.6683, 0.1686, 0.0528], ["Ga", 0.8346, 0.5007, 0.0556], ["Ga", 0.0001, 0.8329, 0.0534], ["Ga", 0.9991, 0.3337, 0.0548], ["N", 0.0, 0.5, 0.0672], ["N", 0.1667, 0.8333, 0.0672], ["N", 0.0, 0.0, 0.0672], ["N", 0.1667, 0.3333, 0.0672], ["N", 0.3333, 0.6667, 0.0672], ["N", 0.3333, 0.1667, 0.0672], ["N", 0.5, 0.5, 0.0672], ["N", 0.6667, 0.8333, 0.0672], ["N", 0.5, 0.0, 0.0672], ["N", 0.6667, 0.3333, 0.0672], ["N", 0.8333, 0.6667, 0.0672], ["N", 0.8333, 0.1667, 0.0672], ["Ga", 0.0, 0.5, 0.1078], ["Ga", 0.1667, 0.8333, 0.1078], ["Ga", 0.0, 0.0, 0.1078], ["Ga", 0.1667, 0.3333, 0.1078], ["Ga", 0.3333, 0.6667, 0.1078], ["Ga", 0.3333, 0.1667, 0.1078], ["Ga", 0.5, 0.5, 0.1078], ["Ga", 0.6667, 0.8333, 0.1078], ["Ga", 0.5, 0.0, 0.1078], ["Ga", 0.6667, 0.3333, 0.1078], ["Ga", 0.8333, 0.6667, 0.1078], ["Ga", 0.8333, 0.1667, 0.1078], ["N", 0.1667, 0.6667, 0.1211], ["N", 0.3333, 1.0, 0.1211], ["N", 0.1667, 0.1667, 0.1211], ["N", 0.3333, 0.5, 0.1211], ["N", 0.5, 0.8333, 0.1211], ["N", 0.5, 0.3333, 0.1211], ["N", 0.6667, 0.6667, 0.1211], ["N", 0.8333, 1.0, 0.1211], ["N", 0.6667, 0.1667, 0.1211], ["N", 0.8333, 0.5, 0.1211], ["N", 0.0, 0.8333, 0.1211], ["N", 1.0, 0.3333, 0.1211], ["Ga", 0.1667, 0.6667, 0.1617], ["Ga", 0.3333, 1.0, 0.1617], ["Ga", 0.1667, 0.1667, 0.1617], ["Ga", 0.3333, 0.5, 0.1617], ["Ga", 0.5, 0.8333, 0.1617], ["Ga", 0.5, 0.3333, 0.1617], ["Ga", 0.6667, 0.6667, 0.1617], ["Ga", 0.8333, 1.0, 0.1617], ["Ga", 0.6667, 0.1667, 0.1617], ["Ga", 0.8333, 0.5, 0.1617], ["Ga", 0.0, 0.8333, 0.1617], ["Ga", 1.0, 0.3333, 0.1617], ["N", 0.0, 0.5, 0.175], ["N", 0.1667, 0.8333, 0.175], ["N", 0.0, 0.0, 0.175], ["N", 0.1667, 0.3333, 0.175], ["N", 0.3333, 0.6667, 0.175], ["N", 0.3333, 0.1667, 0.175], ["N", 0.5, 0.5, 0.175], ["N", 0.6667, 0.8333, 0.175], ["N", 0.5, 0.0, 0.175], ["N", 0.6667, 0.3333, 0.175], ["N", 0.8333, 0.6667, 0.175], ["N", 0.8333, 0.1667, 0.175], ["Ga", 0.0, 0.5, 0.2156], ["Ga", 0.1667, 0.8333, 0.2156], ["Ga", 0.0, 0.0, 0.2156], ["Ga", 0.1667, 0.3333, 0.2156], ["Ga", 0.3333, 0.6667, 0.2156], ["Ga", 0.3333, 0.1667, 0.2156], ["Ga", 0.5, 0.5, 0.2156], ["Ga", 0.6667, 0.8333, 0.2156], ["Ga", 0.5, 0.0, 0.2156], ["Ga", 0.6667, 0.3333, 0.2156], ["Ga", 0.8333, 0.6667, 0.2156], ["Ga", 0.8333, 0.1667, 0.2156], ["N", 0.1667, 0.6667, 0.2289], ["N", 0.3333, 1.0, 0.2289], ["N", 0.1667, 0.1667, 0.2289], ["N", 0.3333, 0.5, 0.2289], ["N", 0.5, 0.8333, 0.2289], ["N", 0.5, 0.3333, 0.2289], ["N", 0.6667, 0.6667, 0.2289], ["N", 0.8333, 1.0, 0.2289], ["N", 0.6667, 0.1667, 0.2289], ["N", 0.8333, 0.5, 0.2289], ["N", 0.0, 0.8333, 0.2289], ["N", 1.0, 0.3333, 0.2289], ["H", 0.3333, 1.0, 0.2501], ["H", 0.1667, 0.1667, 0.2501], ["H", 0.3333, 0.5, 0.2501], ["H", 0.5, 0.8333, 0.2501], ["H", 0.6667, 0.6667, 0.2501], ["H", 0.6667, 0.1667, 0.2501], ["H", 0.8333, 0.5, 0.2501], ["H", 0.0, 0.8333, 0.2501], ["H", 1.0, 0.3333, 0.2501], ["B", 0.5734, 0.928, 0.9477], ["O", 0.3212, 0.4268, 0.6985], ["O", 0.5258, 0.4936, 0.6165], ["Ga", 0.2153, 0.3454, 0.7476], ["O", 0.2542, 0.0172, 0.694], ["O", 0.0038, 0.6602, 0.7644], ["O", 0.9588, 0.1248, 0.7442], ["Ga", 0.8322, 0.6435, 0.7404], ["B", 0.5409, 0.4558, 0.813], ["Ga", 0.8576, 0.1312, 0.8277], ["O", 0.1646, 0.1847, 0.8804], ["B", 0.2902, 0.9457, 0.9118], ["O", 0.2618, 0.2104, 0.7938], ["B", 0.9006, 0.9146, 0.8057], ["O", 0.5313, 0.9259, 0.7917], ["O", 0.0481, 0.2805, 0.9233], ["O", 0.612, 0.8339, 0.9606], ["B", 0.1975, 0.2718, 0.8066], ["B", 0.293, 0.9311, 0.8084], ["B", 0.8826, 0.027, 0.7645], ["B", 0.4699, 0.5967, 0.7554], ["O", 0.1502, 0.8481, 0.9147], ["O", 0.7293, 0.7483, 0.9328], ["O", 0.1175, 0.4242, 0.7354], ["B", 0.9551, 0.3113, 0.8757], ["B", 0.7804, 0.668, 0.65], ["O", 0.682, 0.5399, 0.8115], ["O", 0.5399, 0.1729, 0.7082], ["O", 0.3005, 0.6162, 0.6816], ["O", 0.2499, 0.5191, 0.9198], ["O", 0.6881, 0.858, 0.6212], ["B", 0.3427, 0.8898, 0.6334], ["B", 0.6992, 0.9498, 0.6881], ["B", 0.1469, 0.0239, 0.6813], ["B", 0.0084, 0.5542, 0.6782], ["B", 0.7628, 0.6632, 0.7972], ["O", 0.8674, 0.412, 0.7666], ["O", 0.7556, 0.0052, 0.7741], ["O", 0.2932, 0.1454, 0.6184], ["B", 0.5311, 0.1725, 0.7365], ["O", 0.9545, 0.2514, 0.704], ["O", 0.6439, 0.605, 0.6582], ["O", 0.5068, 0.6647, 0.7303], ["B", 0.0948, 0.7863, 0.9397], ["B", 0.899, 0.5471, 0.6354], ["O", 0.4553, 0.7264, 0.8228], ["B", 0.6126, 0.9337, 0.7697], ["B", 0.1081, 0.8068, 0.7681], ["B", 0.7366, 0.9867, 0.6335], ["O", 0.0675, 0.4277, 0.8869], ["O", 0.1462, 0.3348, 0.7883], ["O", 0.7345, 0.9947, 0.6621], ["O", 0.1878, 0.1342, 0.943], ["B", 0.6066, 0.7272, 0.9415], ["O", 0.5754, 0.837, 0.6965], ["B", 0.3108, 0.1342, 0.9424], ["B", 0.1665, 0.0943, 0.6311], ["O", 0.9836, 0.2175, 0.8615], ["B", 0.3453, 0.594, 0.9403], ["O", 0.6999, 0.0855, 0.8461], ["O", 0.7444, 0.4608, 0.7319], ["O", 0.5947, 0.0984, 0.8874], ["O", 0.2087, 0.3691, 0.6196], ["O", 0.4086, 0.1085, 0.7506], ["O", 0.5589, 0.894, 0.7437], ["Ga", 0.0808, 0.1169, 0.9136], ["B", 0.128, 0.4159, 0.9106], ["B", 0.1154, 0.2227, 0.859], ["O", 0.8956, 0.8871, 0.9664], ["O", 0.3475, 0.8623, 0.8229], ["O", 0.4667, 0.0132, 0.622], ["O", 0.0377, 0.0261, 0.6192], ["O", 0.3953, 0.4571, 0.7572], ["B", 0.9864, 0.5299, 0.7729], ["O", 0.4802, 0.6146, 0.9359], ["B", 0.5293, 0.5361, 0.6419], ["O", 0.7928, 0.01, 0.7099], ["O", 0.9031, 0.1814, 0.9632], ["O", 0.3486, 0.081, 0.9203], ["B", 0.3393, 0.3124, 0.7028], ["O", 0.0844, 0.5153, 0.7877], ["B", 0.4478, 0.8393, 0.8123], ["O", 0.1733, 0.8427, 0.9628], ["O", 0.376, 0.9034, 0.9005], ["O", 0.4551, 0.5125, 0.8162], ["B", 0.3443, 0.5239, 0.6791], ["B", 0.5506, 0.8009, 0.724], ["B", 0.3683, 0.1971, 0.8067], ["O", 0.0059, 0.4846, 0.7014], ["O", 0.0183, 0.9553, 0.6946], ["O", 0.9156, 0.9621, 0.9178], ["O", 0.8243, 0.6166, 0.626], ["O", 0.3162, 0.6535, 0.9615], ["O", 0.9366, 0.2981, 0.8104], ["O", 0.4953, 0.1522, 0.661], ["B", 0.0303, 0.2737, 0.9531], ["B", 0.7537, 0.3709, 0.7492], ["O", 0.7494, 0.6706, 0.7697], ["B", 0.0494, 0.3818, 0.7959], ["O", 0.6534, 0.2338, 0.7516], ["O", 0.2508, 0.2253, 0.7243], ["O", 0.1785, 0.8478, 0.7922], ["O", 0.9548, 0.4844, 0.9643], ["B", 0.7051, 0.1527, 0.8696], ["O", 0.1128, 0.884, 0.7466], ["O", 0.9101, 0.0029, 0.826], ["O", 0.5079, 0.6777, 0.7791], ["O", 0.8834, 0.7773, 0.663], ["O", 0.1508, 0.3562, 0.9662], ["O", 0.9437, 0.9664, 0.7789], ["O", 0.4883, 0.3137, 0.8144], ["O", 0.7854, 0.1106, 0.6198], ["O", 0.8339, 0.7411, 0.7113], ["O", 0.5834, 0.9299, 0.9196], ["O", 0.5359, 0.0041, 0.9626], ["B", 0.8925, 0.5585, 0.9564], ["O", 0.8218, 0.2807, 0.8775], ["O", 0.9715, 0.5109, 0.6191], ["O", 0.1709, 0.1095, 0.6597], ["O", 0.4007, 0.1896, 0.9642], ["O", 0.3947, 0.5104, 0.6524], ["O", 0.7632, 0.5279, 0.9688], ["O", 0.1285, 0.6706, 0.6692], ["O", 0.4329, 0.2955, 0.6883], ["B", 0.9027, 0.1298, 0.7184], ["B", 0.8556, 0.8733, 0.939], ["B", 0.2656, 0.707, 0.6684], ["O", 0.2229, 0.8349, 0.6194], ["O", 0.3491, 0.0699, 0.8131], ["B", 0.9101, 0.8233, 0.6904], ["B", 0.2996, 0.498, 0.6272], ["B", 0.5269, 0.1548, 0.6341], ["Ga", 0.2488, 0.044, 0.7311], ["B", 0.4736, 0.6374, 0.8062], ["O", 0.3623, 0.8309, 0.6567], ["O", 0.6116, 0.2679, 0.6194], ["O", 0.854, 0.7782, 0.8125], ["O", 0.8889, 0.5218, 0.6636], ["B", 0.5183, 0.9798, 0.9018], ["O", 0.9586, 0.6752, 0.9401], ["B", 0.0297, 0.3868, 0.7137], ["O", 0.3304, 0.6242, 0.6185], ["O", 0.1835, 0.272, 0.8345], ["B", 0.4791, 0.198, 0.6861]]}, "structure_after_r2scan": {"lattice_angstrom": [[9.567, 5.524, 0.0], [-9.567, 5.524, 0.0], [0.0, 0.0, 48.178]], "sites_fractional": [["Ga", 0.9952, 0.4985, 0.5819], ["Ga", 0.1744, 0.8345, 0.5828], ["Ga", 0.0048, 0.0033, 0.5826], ["Ga", 0.1689, 0.3351, 0.5824], ["Ga", 0.3312, 0.6621, 0.5815], ["Ga", 0.3282, 0.1657, 0.5809], ["Ga", 0.5007, 0.4976, 0.5795], ["Ga", 0.6715, 0.8374, 0.5832], ["Ga", 0.4989, 0.0028, 0.5817], ["Ga", 0.6569, 0.3219, 0.5835], ["Ga", 0.831, 0.6607, 0.5825], ["Ga", 0.8299, 0.1581, 0.5833], ["N", 0.1649, 0.6634, 0.569], ["N", 0.3337, 0.0009, 0.5678], ["N", 0.1653, 0.1705, 0.5676], ["N", 0.3351, 0.4995, 0.5675], ["N", 0.4996, 0.8336, 0.5705], ["N", 0.4978, 0.3294, 0.5682], ["N", 0.6699, 0.6693, 0.5695], ["N", 0.8379, 0.9982, 0.5682], ["N", 0.667, 0.1632, 0.5687], ["N", 0.8237, 0.4924, 0.5695], ["N", 0.0015, 0.829, 0.5712], ["N", 0.9974, 0.3309, 0.5708], ["Ga", 0.1665, 0.6665, 0.5286], ["Ga", 0.3335, 0.0002, 0.5281], ["Ga", 0.1664, 0.1676, 0.5281], ["Ga", 0.333, 0.4995, 0.5278], ["Ga", 0.5003, 0.8337, 0.5292], ["Ga", 0.4999, 0.3321, 0.5283], ["Ga", 0.6679, 0.6681, 0.5287], ["Ga", 0.8344, 0.0002, 0.5286], ["Ga", 0.667, 0.1664, 0.5286], ["Ga", 0.8312, 0.4985, 0.5288], ["Ga", 0.0005, 0.833, 0.5294], ["Ga", 0.9995, 0.3324, 0.5294], ["N", 0.0, 0.5, 0.5152], ["N", 0.1667, 0.8333, 0.5152], ["N", 0.0, 0.0, 0.5152], ["N", 0.1667, 0.3333, 0.5152], ["N", 0.3333, 0.6667, 0.5152], ["N", 0.3333, 0.1667, 0.5152], ["N", 0.5, 0.5, 0.5152], ["N", 0.6667, 0.8333, 0.5152], ["N", 0.5, 0.0, 0.5152], ["N", 0.6667, 0.3333, 0.5152], ["N", 0.8333, 0.6667, 0.5152], ["N", 0.8333, 0.1667, 0.5152], ["Ga", 0.0, 0.5, 0.4746], ["Ga", 0.1667, 0.8333, 0.4746], ["Ga", 0.0, 0.0, 0.4746], ["Ga", 0.1667, 0.3333, 0.4746], ["Ga", 0.3333, 0.6667, 0.4746], ["Ga", 0.3333, 0.1667, 0.4746], ["Ga", 0.5, 0.5, 0.4746], ["Ga", 0.6667, 0.8333, 0.4746], ["Ga", 0.5, 0.0, 0.4746], ["Ga", 0.6667, 0.3333, 0.4746], ["Ga", 0.8333, 0.6667, 0.4746], ["Ga", 0.8333, 0.1667, 0.4746], ["N", 0.1667, 0.6667, 0.4613], ["N", 0.3333, 1.0, 0.4613], ["N", 0.1667, 0.1667, 0.4613], ["N", 0.3333, 0.5, 0.4613], ["N", 0.5, 0.8333, 0.4613], ["N", 0.5, 0.3333, 0.4613], ["N", 0.6667, 0.6667, 0.4613], ["N", 0.8333, 1.0, 0.4613], ["N", 0.6667, 0.1667, 0.4613], ["N", 0.8333, 0.5, 0.4613], ["N", 0.0, 0.8333, 0.4613], ["N", 1.0, 0.3333, 0.4613], ["Ga", 0.1667, 0.6667, 0.4207], ["Ga", 0.3333, 1.0, 0.4207], ["Ga", 0.1667, 0.1667, 0.4207], ["Ga", 0.3333, 0.5, 0.4207], ["Ga", 0.5, 0.8333, 0.4207], ["Ga", 0.5, 0.3333, 0.4207], ["Ga", 0.6667, 0.6667, 0.4207], ["Ga", 0.8333, 1.0, 0.4207], ["Ga", 0.6667, 0.1667, 0.4207], ["Ga", 0.8333, 0.5, 0.4207], ["Ga", 0.0, 0.8333, 0.4207], ["Ga", 1.0, 0.3333, 0.4207], ["N", 0.0, 0.5, 0.4074], ["N", 0.1667, 0.8333, 0.4074], ["N", 0.0, 0.0, 0.4074], ["N", 0.1667, 0.3333, 0.4074], ["N", 0.3333, 0.6667, 0.4074], ["N", 0.3333, 0.1667, 0.4074], ["N", 0.5, 0.5, 0.4074], ["N", 0.6667, 0.8333, 0.4074], ["N", 0.5, 0.0, 0.4074], ["N", 0.6667, 0.3333, 0.4074], ["N", 0.8333, 0.6667, 0.4074], ["N", 0.8333, 0.1667, 0.4074], ["Ga", 0.0, 0.5, 0.3667], ["Ga", 0.1667, 0.8333, 0.3667], ["Ga", 0.0, 0.0, 0.3667], ["Ga", 0.1667, 0.3333, 0.3667], ["Ga", 0.3333, 0.6667, 0.3667], ["Ga", 0.3333, 0.1667, 0.3667], ["Ga", 0.5, 0.5, 0.3667], ["Ga", 0.6667, 0.8333, 0.3667], ["Ga", 0.5, 0.0, 0.3667], ["Ga", 0.6667, 0.3333, 0.3667], ["Ga", 0.8333, 0.6667, 0.3667], ["Ga", 0.8333, 0.1667, 0.3667], ["N", 0.1667, 0.6667, 0.3535], ["N", 0.3333, 1.0, 0.3535], ["N", 0.1667, 0.1667, 0.3535], ["N", 0.3333, 0.5, 0.3535], ["N", 0.5, 0.8333, 0.3535], ["N", 0.5, 0.3333, 0.3535], ["N", 0.6667, 0.6667, 0.3535], ["N", 0.8333, 1.0, 0.3535], ["N", 0.6667, 0.1667, 0.3535], ["N", 0.8333, 0.5, 0.3535], ["N", 0.0, 0.8333, 0.3535], ["N", 1.0, 0.3333, 0.3535], ["H", 0.3333, 1.0, 0.3323], ["H", 0.1667, 0.1667, 0.3323], ["H", 0.3333, 0.5, 0.3323], ["H", 0.5, 0.8333, 0.3323], ["H", 0.6667, 0.6667, 0.3323], ["H", 0.6667, 0.1667, 0.3323], ["H", 0.8333, 0.5, 0.3323], ["H", 0.0, 0.8333, 0.3323], ["H", 1.0, 0.3333, 0.3323], ["Ga", 0.0002, 0.4987, 0.0015], ["Ga", 0.1655, 0.832, 0.0], ["Ga", 0.9886, 0.9891, 0.9972], ["Ga", 0.1637, 0.3318, 0.0024], ["Ga", 0.3319, 0.6685, 0.9992], ["Ga", 0.3351, 0.1669, 0.999], ["Ga", 0.4987, 0.5005, 0.0058], ["Ga", 0.6644, 0.8399, 0.9998], ["Ga", 0.5027, 0.006, 0.9993], ["Ga", 0.6816, 0.3568, 0.9994], ["Ga", 0.8298, 0.6624, 0.9997], ["Ga", 0.8419, 0.1738, 0.9992], ["N", 0.1676, 0.6666, 0.0134], ["N", 0.3346, 0.0007, 0.013], ["N", 0.1621, 0.1595, 0.0115], ["N", 0.3336, 0.5014, 0.0137], ["N", 0.4979, 0.8352, 0.0135], ["N", 0.5048, 0.3371, 0.013], ["N", 0.6658, 0.6712, 0.0117], ["N", 0.8302, 0.0015, 0.0131], ["N", 0.6732, 0.1793, 0.0107], ["N", 0.8411, 0.5078, 0.0169], ["N", 0.9969, 0.8299, 0.0131], ["N", 0.0006, 0.3356, 0.0155], ["Ga", 0.1663, 0.6666, 0.0536], ["Ga", 0.3336, 0.9994, 0.0534], ["Ga", 0.1652, 0.164, 0.053], ["Ga", 0.332, 0.5008, 0.0546], ["Ga", 0.4993, 0.8336, 0.0536], ["Ga", 0.5009, 0.332, 0.0542], ["Ga", 0.6687, 0.6692, 0.0541], ["Ga", 0.8336, 0.0008, 0.0535], ["Ga", 0.6684, 0.169, 0.0526], ["Ga", 0.8346, 0.5007, 0.0554], ["Ga", 0.9999, 0.8329, 0.0534], ["Ga", 0.999, 0.3337, 0.0548], ["N", 0.0, 0.5, 0.0672], ["N", 0.1667, 0.8333, 0.0672], ["N", 0.0, 0.0, 0.0672], ["N", 0.1667, 0.3333, 0.0672], ["N", 0.3333, 0.6667, 0.0672], ["N", 0.3333, 0.1667, 0.0672], ["N", 0.5, 0.5, 0.0672], ["N", 0.6667, 0.8333, 0.0672], ["N", 0.5, 0.0, 0.0672], ["N", 0.6667, 0.3333, 0.0672], ["N", 0.8333, 0.6667, 0.0672], ["N", 0.8333, 0.1667, 0.0672], ["Ga", 0.0, 0.5, 0.1078], ["Ga", 0.1667, 0.8333, 0.1078], ["Ga", 0.0, 0.0, 0.1078], ["Ga", 0.1667, 0.3333, 0.1078], ["Ga", 0.3333, 0.6667, 0.1078], ["Ga", 0.3333, 0.1667, 0.1078], ["Ga", 0.5, 0.5, 0.1078], ["Ga", 0.6667, 0.8333, 0.1078], ["Ga", 0.5, 0.0, 0.1078], ["Ga", 0.6667, 0.3333, 0.1078], ["Ga", 0.8333, 0.6667, 0.1078], ["Ga", 0.8333, 0.1667, 0.1078], ["N", 0.1667, 0.6667, 0.1211], ["N", 0.3333, 1.0, 0.1211], ["N", 0.1667, 0.1667, 0.1211], ["N", 0.3333, 0.5, 0.1211], ["N", 0.5, 0.8333, 0.1211], ["N", 0.5, 0.3333, 0.1211], ["N", 0.6667, 0.6667, 0.1211], ["N", 0.8333, 1.0, 0.1211], ["N", 0.6667, 0.1667, 0.1211], ["N", 0.8333, 0.5, 0.1211], ["N", 0.0, 0.8333, 0.1211], ["N", 1.0, 0.3333, 0.1211], ["Ga", 0.1667, 0.6667, 0.1617], ["Ga", 0.3333, 1.0, 0.1617], ["Ga", 0.1667, 0.1667, 0.1617], ["Ga", 0.3333, 0.5, 0.1617], ["Ga", 0.5, 0.8333, 0.1617], ["Ga", 0.5, 0.3333, 0.1617], ["Ga", 0.6667, 0.6667, 0.1617], ["Ga", 0.8333, 1.0, 0.1617], ["Ga", 0.6667, 0.1667, 0.1617], ["Ga", 0.8333, 0.5, 0.1617], ["Ga", 0.0, 0.8333, 0.1617], ["Ga", 1.0, 0.3333, 0.1617], ["N", 0.0, 0.5, 0.175], ["N", 0.1667, 0.8333, 0.175], ["N", 0.0, 0.0, 0.175], ["N", 0.1667, 0.3333, 0.175], ["N", 0.3333, 0.6667, 0.175], ["N", 0.3333, 0.1667, 0.175], ["N", 0.5, 0.5, 0.175], ["N", 0.6667, 0.8333, 0.175], ["N", 0.5, 0.0, 0.175], ["N", 0.6667, 0.3333, 0.175], ["N", 0.8333, 0.6667, 0.175], ["N", 0.8333, 0.1667, 0.175], ["Ga", 0.0, 0.5, 0.2156], ["Ga", 0.1667, 0.8333, 0.2156], ["Ga", 0.0, 0.0, 0.2156], ["Ga", 0.1667, 0.3333, 0.2156], ["Ga", 0.3333, 0.6667, 0.2156], ["Ga", 0.3333, 0.1667, 0.2156], ["Ga", 0.5, 0.5, 0.2156], ["Ga", 0.6667, 0.8333, 0.2156], ["Ga", 0.5, 0.0, 0.2156], ["Ga", 0.6667, 0.3333, 0.2156], ["Ga", 0.8333, 0.6667, 0.2156], ["Ga", 0.8333, 0.1667, 0.2156], ["N", 0.1667, 0.6667, 0.2289], ["N", 0.3333, 1.0, 0.2289], ["N", 0.1667, 0.1667, 0.2289], ["N", 0.3333, 0.5, 0.2289], ["N", 0.5, 0.8333, 0.2289], ["N", 0.5, 0.3333, 0.2289], ["N", 0.6667, 0.6667, 0.2289], ["N", 0.8333, 1.0, 0.2289], ["N", 0.6667, 0.1667, 0.2289], ["N", 0.8333, 0.5, 0.2289], ["N", 0.0, 0.8333, 0.2289], ["N", 1.0, 0.3333, 0.2289], ["H", 0.3333, 1.0, 0.2501], ["H", 0.1667, 0.1667, 0.2501], ["H", 0.3333, 0.5, 0.2501], ["H", 0.5, 0.8333, 0.2501], ["H", 0.6667, 0.6667, 0.2501], ["H", 0.6667, 0.1667, 0.2501], ["H", 0.8333, 0.5, 0.2501], ["H", 0.0, 0.8333, 0.2501], ["H", 1.0, 0.3333, 0.2501], ["B", 0.5703, 0.927, 0.9473], ["O", 0.3571, 0.4598, 0.7015], ["O", 0.5237, 0.4943, 0.6167], ["Ga", 0.2496, 0.389, 0.7481], ["O", 0.3065, 0.0624, 0.6972], ["O", 0.0365, 0.6878, 0.7625], ["O", 0.9681, 0.1361, 0.7476], ["Ga", 0.8574, 0.6635, 0.7388], ["B", 0.5721, 0.4886, 0.8088], ["Ga", 0.8546, 0.1496, 0.8249], ["O", 0.1439, 0.1806, 0.8786], ["B", 0.2793, 0.9351, 0.9119], ["O", 0.2841, 0.2372, 0.7925], ["B", 0.9029, 0.9391, 0.8115], ["O", 0.5397, 0.9468, 0.7898], ["O", 0.0436, 0.281, 0.9233], ["O", 0.6098, 0.8333, 0.9602], ["B", 0.206, 0.2832, 0.8054], ["B", 0.3171, 0.9592, 0.8091], ["B", 0.9071, 0.0594, 0.7707], ["B", 0.5035, 0.6413, 0.7586], ["O", 0.1396, 0.835, 0.9147], ["O", 0.7233, 0.7425, 0.9331], ["O", 0.1403, 0.449, 0.7336], ["B", 0.9463, 0.3206, 0.8767], ["B", 0.7861, 0.6784, 0.6476], ["O", 0.7027, 0.5626, 0.7978], ["O", 0.5571, 0.1921, 0.7073], ["O", 0.3216, 0.6359, 0.6826], ["O", 0.2443, 0.5198, 0.9202], ["O", 0.7006, 0.8585, 0.6207], ["B", 0.3471, 0.8954, 0.6332], ["B", 0.7466, 0.962, 0.6877], ["B", 0.1841, 0.0183, 0.6813], ["B", 0.0122, 0.5576, 0.678], ["B", 0.7866, 0.7038, 0.7918], ["O", 0.9075, 0.4378, 0.7613], ["O", 0.7821, 0.0444, 0.7824], ["O", 0.2974, 0.1441, 0.6177], ["B", 0.5625, 0.196, 0.7353], ["O", 0.9692, 0.2572, 0.7064], ["O", 0.6518, 0.6182, 0.6569], ["O", 0.5266, 0.7047, 0.7332], ["B", 0.0863, 0.7773, 0.94], ["B", 0.9023, 0.5522, 0.635], ["O", 0.4911, 0.7654, 0.8241], ["B", 0.645, 0.9728, 0.7721], ["B", 0.1354, 0.8348, 0.7685], ["B", 0.7559, 0.9883, 0.633], ["O", 0.052, 0.436, 0.8896], ["O", 0.1619, 0.3539, 0.7873], ["O", 0.7762, 0.9985, 0.6613], ["O", 0.1765, 0.131, 0.9415], ["B", 0.6015, 0.7241, 0.9417], ["O", 0.6161, 0.8711, 0.6979], ["B", 0.2979, 0.1279, 0.9415], ["B", 0.1722, 0.0892, 0.631], ["O", 0.9862, 0.2471, 0.8591], ["B", 0.34, 0.5933, 0.9406], ["O", 0.6969, 0.113, 0.8422], ["O", 0.7422, 0.4788, 0.7378], ["O", 0.5809, 0.0822, 0.8844], ["O", 0.2123, 0.3727, 0.6202], ["O", 0.4479, 0.1472, 0.7523], ["O", 0.6273, 0.9476, 0.7444], ["Ga", 0.0681, 0.1149, 0.9123], ["B", 0.1194, 0.4195, 0.9115], ["B", 0.1045, 0.2288, 0.8572], ["O", 0.892, 0.8821, 0.9663], ["O", 0.374, 0.8944, 0.8243], ["O", 0.4702, 0.016, 0.6216], ["O", 0.0431, 0.0316, 0.6194], ["O", 0.4192, 0.5034, 0.7618], ["B", 0.0182, 0.5567, 0.7706], ["O", 0.4744, 0.6115, 0.9365], ["B", 0.5336, 0.5412, 0.6418], ["O", 0.8529, 0.0107, 0.7076], ["O", 0.9028, 0.1778, 0.9634], ["O", 0.3342, 0.071, 0.9197], ["B", 0.3652, 0.3382, 0.7041], ["O", 0.109, 0.5395, 0.7873], ["B", 0.4731, 0.8713, 0.8132], ["O", 0.1668, 0.837, 0.9627], ["O", 0.3672, 0.8948, 0.9011], ["O", 0.5051, 0.5572, 0.8191], ["B", 0.3645, 0.5433, 0.6802], ["B", 0.5917, 0.8421, 0.7256], ["B", 0.3926, 0.2265, 0.8051], ["O", 0.0006, 0.4815, 0.7008], ["O", 0.072, 0.9069, 0.693], ["O", 0.9054, 0.9582, 0.9177], ["O", 0.8251, 0.6183, 0.6246], ["O", 0.3122, 0.6544, 0.9617], ["O", 0.9499, 0.3181, 0.8079], ["O", 0.4826, 0.1466, 0.6609], ["B", 0.0288, 0.2725, 0.9531], ["B", 0.7782, 0.3902, 0.7488], ["O", 0.8217, 0.7514, 0.7657], ["B", 0.0663, 0.4023, 0.7947], ["O", 0.6918, 0.2493, 0.7484], ["O", 0.2788, 0.2571, 0.7269], ["O", 0.2035, 0.8688, 0.7931], ["O", 0.9464, 0.4741, 0.9646], ["B", 0.6967, 0.1553, 0.8683], ["O", 0.1443, 0.9217, 0.7484], ["O", 0.8984, 0.0153, 0.8327], ["O", 0.5669, 0.7221, 0.7818], ["O", 0.8949, 0.7915, 0.6589], ["O", 0.1494, 0.3563, 0.9661], ["O", 0.9732, 0.0115, 0.7871], ["O", 0.5135, 0.3456, 0.8111], ["O", 0.7913, 0.1099, 0.6195], ["O", 0.85, 0.7235, 0.7054], ["O", 0.5788, 0.9277, 0.9192], ["O", 0.5341, 0.0039, 0.9623], ["B", 0.8835, 0.548, 0.9569], ["O", 0.8095, 0.2756, 0.88], ["O", 0.9728, 0.5125, 0.619], ["O", 0.1824, 0.0921, 0.6598], ["O", 0.388, 0.1837, 0.9633], ["O", 0.3997, 0.5153, 0.6532], ["O", 0.7531, 0.515, 0.969], ["O", 0.1361, 0.6695, 0.6691], ["O", 0.4429, 0.3094, 0.6878], ["B", 0.9281, 0.1355, 0.7201], ["B", 0.8493, 0.869, 0.939], ["B", 0.2753, 0.7158, 0.6689], ["O", 0.2268, 0.8368, 0.6192], ["O", 0.3722, 0.0991, 0.8123], ["B", 0.9379, 0.8099, 0.6862], ["B", 0.303, 0.5014, 0.628], ["B", 0.5263, 0.1571, 0.6349], ["Ga", 0.2833, 0.0847, 0.7352], ["B", 0.5218, 0.6804, 0.8089], ["O", 0.3672, 0.8414, 0.6573], ["O", 0.6139, 0.2702, 0.6201], ["O", 0.8368, 0.7968, 0.8137], ["O", 0.8958, 0.5346, 0.6633], ["B", 0.5099, 0.9722, 0.9012], ["O", 0.9498, 0.6667, 0.9412], ["B", 0.0393, 0.3959, 0.7141], ["O", 0.3332, 0.6273, 0.6191], ["O", 0.1782, 0.2688, 0.8328], ["B", 0.4596, 0.1849, 0.6873]]}, "definitions": "The barrier for holes is the channel's valence edge less the insulator's, and that for electrons is the insulator's conduction edge less the channel's. By our own rule, the glass's valence edge passes over one filled level for every 20 anions, which in oxides usually puts it 0.2 to 0.7 eV under the highest, and with nitrogen can put it further. Its conduction edge passes over up to as many empty levels that are spread over fewer than ten atoms.", "run_times": ["r²SCAN and HSE06 on the channel's crystal (4 atoms): 11 s on 16 vCPUs (Intel Xeon).", "melt, quench and vibrations of the glass with PET-MAD, 6 runs (130 atoms): 2,469 to 3,295 s each on 4 vCPUs (AMD EPYC).", "r²SCAN relaxation of the glass in the DFT code, 6 runs (130 atoms): 175 to 1,091 s each on 16 vCPUs (AMD EPYC, Intel Xeon).", "levels of the glass in the DFT code, once with HSE06 and twice with dielectric-dependent PBE0, 6 runs (130 atoms): 273 to 951 s each on 16 vCPUs (AMD EPYC, Intel Xeon).", "melt and quench of the insulator on the channel with PET-MAD, 10 runs (312 atoms): 1,441 to 2,166 s each on 16 vCPUs (AMD EPYC).", "r²SCAN relaxation of the stack in the DFT code, 10 runs (402 atoms): 450 to 1,571 s each on 16 vCPUs (AMD EPYC, Intel Xeon)."]}